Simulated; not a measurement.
{"material": "amorphous Ti₀.₈Al₀.₂O₁.₉ on 3C-SiC", "family": "amorphous insulators on silicon, germanium and other cubic channels", "design": {"channel": "3C-SiC", "host": "Ti", "guest": "Al", "share": 0.2, "nitrogen": 0}, "what": "one cell of amorphous Ti₀.₈Al₀.₂O₁.₉", "formula": "Al8Ti32O76", "method": "Quenched from the melt with the learned potential PET-MAD, which also gave the vibrations, and relaxed with its cell in r²SCAN (our DFT code). The gap with vibrations is from one snapshot, so its difference from the gap at rest is noisy. A gap is at Γ. It passes over one filled level for every 20 anions, and up to as many empty ones that are spread over fewer than ten atoms. The number of empty levels that are passed over is 3 in r²SCAN, 3 in HSE06, and in dielectric-dependent PBE0 3 at rest and 4 in the snapshot. So those four gaps may not all end on the same level. With 3 empty levels passed over in each, and the same filled ones, the gaps would be 3.34, 4.57, 5.30 and 4.98 eV. Our DFT code is version 0.2.0, and VASP is version 6.6.1, in our patched build r10. PET-MAD gives forces in two ways, as the gradient of its energy and by a quicker direct prediction, which needn't agree with it. This cell was quenched with the gradient, and the glasses in the method's own check against measurements with the direct forces. The optical permittivity is from r²SCAN in VASP.", "check_against_measurements": {"summary": "This method failed its check, against internal photoemission from one group on 12 channels and photoemission from seven groups on silicon. Between channels, a change in the insulator's conduction edge over the channel's valence edge was 0.68 eV off (root mean square), where 0.5 was allowed and predicting no change gives 0.70. A change of insulator was 0.69 eV off for electrons, against 0.64, and 0.87 for holes, against 0.92. Without silica, both were about twice as far off as predicting no change. Against internal photoemission, the conduction edges of insulators other than silica lay 0.5 eV too low on silicon, on average, and 0.5 eV too high on germanium. Barriers for holes were 0.7 eV too high on average, and Al₂O₃'s and HfO₂'s on silicon 0.9 to 2.3 eV too high. Nine of the alloy channels weren't compared, SiGe among them. The channel's gap, which the barrier for electrons subtracts, is unchecked, as are the density, the permittivity and the bonds.", "properties": {}}, "caveats": ["By our own rule, a cell is partly crystallised if its cations' strongest Bragg peak is over half a perfect crystal's. Glassy ones have 0.15 to 0.4 of it, and some lie between.", "The hybrid's gaps of these glasses can miss those of real films by about 2 eV either way. Silica's is 9.9 eV against a measured 8.9 (Afanas'ev and Stesmans, 2000)."], "quench_ps": 13.8, "partly_crystallised": false, "density_g_cm3": 3.129, "optical_permittivity_zz": 4.07, "gap_ev": {"r2scan": 3.338, "hse06": 4.569, "dielectric_dependent_pbe0": 5.297, "dielectric_dependent_pbe0_with_vibrations": 5.043}, "cations": {"Al": {"anions_around": 4.625, "median_bond_angstrom": 1.811}, "Ti": {"anions_around": 5.188, "median_bond_angstrom": 1.902}}, "largest_force_left_ev_angstrom": 0.042, "structure_from_learned_potential": {"lattice_angstrom": [[11.818, 0.0, 0.0], [0.0, 11.818, 0.0], [0.0, 0.0, 11.818]], "sites_fractional": [["O", 0.8065, 0.1049, 0.2239], ["O", 0.4756, 0.6004, 0.852], ["O", 0.1488, 0.3031, 0.1505], ["O", 0.3058, 0.8774, 0.8136], ["O", 0.715, 0.0483, 0.9161], ["O", 0.2071, 0.8812, 0.3066], ["O", 0.5399, 0.3228, 0.6676], ["Ti", 0.8227, 0.7682, 0.7097], ["O", 0.6618, 0.4428, 0.8114], ["O", 0.472, 0.7628, 0.6717], ["O", 0.0067, 0.5528, 0.9362], ["O", 0.0572, 0.0736, 0.8599], ["O", 0.5093, 0.5519, 0.5885], ["O", 0.4583, 0.034, 0.6967], ["Ti", 0.771, 0.7639, 0.3623], ["O", 0.8935, 0.8234, 0.5874], ["Ti", 0.1995, 0.9354, 0.447], ["Ti", 0.952, 0.6926, 0.9305], ["O", 0.1191, 0.8838, 0.6992], ["O", 0.8914, 0.7256, 0.0781], ["O", 0.4409, 0.9092, 0.138], ["Ti", 0.1091, 0.3444, 0.2995], ["Ti", 0.4169, 0.0665, 0.0922], ["Ti", 0.5809, 0.5853, 0.2304], ["Ti", 0.3718, 0.4824, 0.3773], ["O", 0.645, 0.5102, 0.3801], ["Ti", 0.5285, 0.1722, 0.6295], ["O", 0.7279, 0.4438, 0.5854], ["O", 0.5845, 0.0552, 0.1018], ["Al", 0.0262, 0.4559, 0.8259], ["Ti", 0.8772, 0.4348, 0.5996], ["Ti", 0.29, 0.352, 0.1259], ["O", 0.1148, 0.6157, 0.4908], ["O", 0.807, 0.1012, 0.4978], ["O", 0.9769, 0.24, 0.3029], ["O", 0.5156, 0.6441, 0.1022], ["Al", 0.4252, 0.3945, 0.594], ["O", 0.7203, 0.5668, 0.1663], ["O", 0.8908, 0.2689, 0.5918], ["O", 0.2668, 0.0734, 0.438], ["Ti", 0.518, 0.4029, 0.8221], ["O", 0.1043, 0.4818, 0.6992], ["Al", 0.2539, 0.819, 0.6816], ["O", 0.9071, 0.5775, 0.5533], ["O", 0.1519, 0.1273, 0.6408], ["Al", 0.8208, 0.1566, 0.6628], ["O", 0.5172, 0.4403, 0.9861], ["O", 0.7135, 0.6453, 0.6902], ["O", 0.6985, 0.8716, 0.7217], ["Ti", 0.2231, 0.813, 0.9419], ["Ti", 0.2352, 0.1915, 0.5279], ["Ti", 0.5854, 0.9039, 0.1662], ["Al", 0.4286, 0.6183, 0.709], ["O", 0.2936, 0.0867, 0.1805], ["O", 0.9321, 0.4059, 0.4443], ["O", 0.6708, 0.8375, 0.0347], ["O", 0.5764, 0.1537, 0.4883], ["Ti", 0.9827, 0.5683, 0.4153], ["O", 0.3096, 0.4733, 0.0422], ["O", 0.6006, 0.9346, 0.5314], ["Ti", 0.1925, 0.5575, 0.6056], ["Ti", 0.0673, 0.0235, 0.7168], ["O", 0.3788, 0.0601, 0.9492], ["O", 0.6737, 0.149, 0.706], ["O", 0.5459, 0.2548, 0.8802], ["O", 0.8871, 0.4444, 0.7612], ["Ti", 0.4172, 0.5881, 0.9949], ["Al", 0.9447, 0.1397, 0.1895], ["O", 0.2759, 0.6664, 0.6879], ["O", 0.6044, 0.9804, 0.3022], ["O", 0.6881, 0.7093, 0.4741], ["O", 0.085, 0.7657, 0.9075], ["O", 0.5369, 0.4327, 0.2064], ["Ti", 0.6516, 0.5699, 0.5355], ["O", 0.8977, 0.6782, 0.3461], ["Al", 0.6897, 0.1497, 0.1547], ["O", 0.5401, 0.9042, 0.8466], ["Ti", 0.8758, 0.2572, 0.4277], ["O", 0.2829, 0.8573, 0.5437], ["O", 0.7994, 0.9122, 0.4009], ["Ti", 0.9032, 0.9592, 0.5172], ["O", 0.3667, 0.2469, 0.5881], ["O", 0.198, 0.9082, 0.0533], ["O", 0.1625, 0.293, 0.438], ["O", 0.9084, 0.6576, 0.7763], ["O", 0.6001, 0.2452, 0.2274], ["Ti", 0.6639, 0.0266, 0.4334], ["O", 0.3908, 0.4572, 0.7309], ["O", 0.9156, 0.0369, 0.6668], ["Ti", 0.9799, 0.2003, 0.9079], ["O", 0.305, 0.478, 0.5234], ["Ti", 0.7466, 0.6921, 0.0788], ["O", 0.9439, 0.1917, 0.0514], ["O", 0.31, 0.6986, 0.9869], ["O", 0.7583, 0.6209, 0.9381], ["O", 0.6937, 0.2465, 0.0337], ["O", 0.7405, 0.2992, 0.3864], ["Ti", 0.1828, 0.9784, 0.188], ["Ti", 0.5531, 0.3214, 0.0739], ["Ti", 0.6031, 0.357, 0.3428], ["Ti", 0.6964, 0.8996, 0.889], ["O", 0.8386, 0.8321, 0.8635], ["Al", 0.4139, 0.9814, 0.8328], ["O", 0.059, 0.3223, 0.8765], ["O", 0.4751, 0.375, 0.4353], ["O", 0.0449, 0.9693, 0.4732], ["O", 0.6697, 0.7631, 0.2376], ["O", 0.4395, 0.6018, 0.3271], ["O", 0.8435, 0.2104, 0.8166], ["Ti", 0.5504, 0.8882, 0.6735], ["Ti", 0.6943, 0.1911, 0.8747], ["O", 0.4153, 0.2492, 0.0897], ["O", 0.0479, 0.0365, 0.2041], ["Ti", 0.7707, 0.55, 0.8022], ["O", 0.2864, 0.4041, 0.2745], ["O", 0.0639, 0.4864, 0.3006]]}, "structure_after_r2scan": {"lattice_angstrom": [[11.63, 0.271, 0.165], [0.271, 11.397, -0.055], [0.165, -0.055, 11.873]], "sites_fractional": [["O", 0.8044, 0.1105, 0.2202], ["O", 0.4814, 0.5904, 0.8392], ["O", 0.1675, 0.3089, 0.1642], ["O", 0.3009, 0.9185, 0.7992], ["O", 0.7013, 0.0591, 0.9231], ["O", 0.2247, 0.8634, 0.2885], ["O", 0.5575, 0.3272, 0.6461], ["Ti", 0.8192, 0.7596, 0.7169], ["O", 0.6716, 0.3929, 0.8326], ["O", 0.4518, 0.7766, 0.6739], ["O", 0.0279, 0.5509, 0.9314], ["O", 0.0747, 0.0524, 0.8654], ["O", 0.5178, 0.5494, 0.5894], ["O", 0.4705, 0.0468, 0.7038], ["Ti", 0.7387, 0.7731, 0.3564], ["O", 0.9089, 0.8088, 0.6012], ["Ti", 0.2182, 0.9242, 0.4285], ["Ti", 0.9393, 0.6825, 0.9354], ["O", 0.1325, 0.8488, 0.7254], ["O", 0.8615, 0.6876, 0.082], ["O", 0.4386, 0.9236, 0.1548], ["Ti", 0.1085, 0.3495, 0.3054], ["Ti", 0.4133, 0.0998, 0.1071], ["Ti", 0.5148, 0.6211, 0.2123], ["Ti", 0.3747, 0.4936, 0.3701], ["O", 0.6619, 0.4881, 0.4114], ["Ti", 0.5512, 0.1725, 0.6189], ["O", 0.7497, 0.4472, 0.6332], ["O", 0.5835, 0.0726, 0.1354], ["Al", 0.037, 0.4467, 0.8245], ["Ti", 0.9132, 0.4362, 0.6115], ["Ti", 0.2994, 0.3842, 0.1445], ["O", 0.0998, 0.6216, 0.4789], ["O", 0.8335, 0.0974, 0.5027], ["O", 0.9968, 0.2217, 0.3054], ["O", 0.4493, 0.6717, 0.087], ["Al", 0.4285, 0.3945, 0.5838], ["O", 0.6414, 0.5274, 0.131], ["O", 0.916, 0.2664, 0.6065], ["O", 0.2972, 0.0589, 0.4283], ["Ti", 0.51, 0.392, 0.8169], ["O", 0.0812, 0.4781, 0.6785], ["Al", 0.2876, 0.8164, 0.6781], ["O", 0.8707, 0.5738, 0.5328], ["O", 0.175, 0.1044, 0.6359], ["Al", 0.8439, 0.1546, 0.6779], ["O", 0.4894, 0.4313, 0.9765], ["O", 0.7006, 0.652, 0.7001], ["O", 0.7019, 0.8893, 0.7226], ["Ti", 0.1884, 0.8351, 0.9037], ["Ti", 0.2557, 0.1777, 0.5224], ["Ti", 0.5834, 0.9103, 0.1687], ["Al", 0.4296, 0.6149, 0.7018], ["O", 0.2767, 0.0918, 0.1807], ["O", 0.9781, 0.3986, 0.461], ["O", 0.6595, 0.8337, 0.0355], ["O", 0.6085, 0.1822, 0.4645], ["Ti", 0.9688, 0.5728, 0.4028], ["O", 0.2834, 0.4932, 0.0378], ["O", 0.6073, 0.978, 0.5454], ["Ti", 0.1818, 0.5639, 0.5924], ["Ti", 0.0925, 0.0049, 0.7215], ["O", 0.3897, 0.084, 0.9629], ["O", 0.6923, 0.1543, 0.7022], ["O", 0.5297, 0.2349, 0.8466], ["O", 0.895, 0.4258, 0.7774], ["Ti", 0.3822, 0.5965, 0.9678], ["Al", 0.95, 0.1309, 0.1901], ["O", 0.2767, 0.6561, 0.6775], ["O", 0.6354, 0.9356, 0.3175], ["O", 0.6727, 0.7194, 0.4781], ["O", 0.0447, 0.7899, 0.9382], ["O", 0.4551, 0.4637, 0.2148], ["Ti", 0.6721, 0.5672, 0.5454], ["O", 0.8678, 0.6816, 0.3356], ["Al", 0.6917, 0.1743, 0.151], ["O", 0.5324, 0.9025, 0.848], ["Ti", 0.9128, 0.2436, 0.4434], ["O", 0.2808, 0.8406, 0.5344], ["O", 0.8131, 0.9045, 0.4174], ["Ti", 0.9226, 0.9441, 0.5261], ["O", 0.3858, 0.2378, 0.5811], ["O", 0.2226, 0.9053, 0.0298], ["O", 0.177, 0.2792, 0.4356], ["O", 0.9009, 0.6381, 0.7787], ["O", 0.6239, 0.292, 0.2364], ["Ti", 0.6913, 0.0289, 0.4309], ["O", 0.3868, 0.4444, 0.7263], ["O", 0.9403, 0.0271, 0.6725], ["Ti", 0.9929, 0.1907, 0.9119], ["O", 0.3017, 0.4798, 0.52], ["Ti", 0.7163, 0.6694, 0.0661], ["O", 0.9547, 0.1953, 0.0564], ["O", 0.2778, 0.7001, 0.9104], ["O", 0.7334, 0.6019, 0.9289], ["O", 0.6741, 0.2687, 0.0314], ["O", 0.784, 0.2979, 0.3979], ["Ti", 0.1911, 0.9626, 0.1716], ["Ti", 0.5649, 0.3859, 0.1007], ["Ti", 0.6284, 0.3337, 0.3841], ["Ti", 0.6875, 0.9079, 0.8928], ["O", 0.8266, 0.8209, 0.8699], ["Al", 0.4127, 0.0048, 0.8409], ["O", 0.0788, 0.3074, 0.8692], ["O", 0.4724, 0.3779, 0.4304], ["O", 0.0627, 0.9568, 0.4687], ["O", 0.6375, 0.7327, 0.2246], ["O", 0.4265, 0.6378, 0.3437], ["O", 0.8559, 0.1981, 0.8273], ["Ti", 0.5525, 0.8973, 0.6792], ["Ti", 0.6869, 0.213, 0.8692], ["O", 0.4216, 0.269, 0.1209], ["O", 0.0452, 0.0089, 0.1898], ["Ti", 0.7602, 0.5217, 0.79], ["O", 0.2527, 0.4457, 0.2927], ["O", 0.0265, 0.4869, 0.2809]]}, "run_times": ["r²SCAN and HSE06 on the channel's crystal in our DFT code (8 atoms): 9 s on 16 vCPUs (AMD EPYC).", "melt and quench of the insulator on the channel with PET-MAD, 10 runs (237 atoms): 844 to 1,895 s each on 16 vCPUs (AMD EPYC, Intel Xeon).", "r²SCAN relaxation of the stack in our DFT code, 10 runs (237 atoms): 111 to 315 s each on 16 vCPUs (AMD EPYC, Intel Xeon).", "melt, quench and vibrations of the glass with PET-MAD, on its energy's gradient, 6 runs (116 atoms): 3,878 to 4,154 s each on 4 vCPUs (AMD EPYC).", "r²SCAN relaxation of the glass in our DFT code, 6 runs (116 atoms): 166 to 371 s each on 16 vCPUs (AMD EPYC).", "levels of the glass in our DFT code, once with HSE06 and twice with dielectric-dependent PBE0, 6 runs (116 atoms): 384 to 989 s each on 16 vCPUs (AMD EPYC, Intel Xeon)."]}